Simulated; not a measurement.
{"material": "amorphous SiO₂/largely crystalline HfO₂ with an oxide layer of 75% C and 25% Ag", "family": "dipole layers between amorphous silica and largely crystalline hafnia", "design": {"dopant": "C", "codopant": "Ag", "share": 25}, "added_cations_1e14_per_cm2": {"Ag": 1.81, "C": 5.44}, "method": "Learned potentials made this structure. NEP89 quenched the two films, and PET-MAD relaxed them, and then, with every mass set to 25 u, melted the middle of the stack at 5000 K, held it at 3200 K for 4.5 ps, cooled it to 1400 K in 9 ps and then to 100 K, and relaxed it. r²SCAN at 500 eV (PAW, Γ point, dipole correction) then relaxed it for up to 12 steps, towards 0.12 eV/Å. Atoms tagged 0 stayed where the potentials put them, and those tagged 2 moved as one body. The undoped stacks' and crystalline oxides' values were calculated beforehand in the DFT code, with the same PAW files. A threshold shift is the vacuum step of a blank, which is the same stack with a layer of HfO₂, less this stack's. In trials with C alone, no chain of bonds joined the silica to the hafnia in 12 of 16 cells. The shift of such a cell is that of two separate faces with the oxide between them, and not of a bonded gate stack. About half of the carbon was free CO₂.", "check_against_measurements": "This method missed its check: for six elements, differences between mean shifts were 0.32 V off, where 0.25 was allowed and predicting no change gives 0.44. That supports a large change's direction, and not its size. The other quantities are unchecked. No measured shift was compared for Ag. No measured shift was compared for C.", "limits": "There is no silicon channel, gate metal or fixed charge, and the layer was put at the interface by hand. The potentials have no explicit long-range electrostatics. PET-MAD's energies favour large dipoles more than r²SCAN's do, so it probably exaggerates differences between layers. The slab's free faces can set its gap. The melt's height is fixed by an assumed volume for each oxide, which the added thickness mostly repeats.", "note": "This is one small glass. Its step scatters from glass to glass by 0.6 to 1.2 V, depending on the layer, so only the mean of many is a prediction. A state's shares are as the DFT code divides it among the atoms, and another division would give other shares.", "zero_of_the_shifts": "The blank only adds HfO₂ to HfO₂, which should shift nothing, yet its vacuum step lies 0.26 ± 0.05 V from that of the stack with no layer, for an unknown cause. So the zero of these shifts is unsure by about that much, and those from the blank were mostly more negative than the measured ones.", "threshold_shift_of_all_cells_V": {"mean": -0.97, "standard_error": 0.121, "cells": 117, "mean_from_the_stack_with_no_layer": -0.696}, "left_out_of_the_mean_because": "the gap was under 0.2 eV", "r2SCAN": {"vacuum_step_hafnia_less_silica_eV": -0.565, "slab_gap_eV": 0.01, "highest_filled_state_shares": {"Si": 0.01, "O": 0.78, "Hf": 0.03, "C": 0.01, "Ag": 0.18}, "lowest_empty_state_shares": {"Si": 0.03, "O": 0.69, "Hf": 0.01, "C": 0.0, "Ag": 0.27}, "threshold_shift_V": -1.051, "largest_force_left_eV_per_angstrom": 0.906, "dopants": {"Ag": {"effective_coordination_number": 2.83, "oxygen_bond_angstrom": 2.144, "share_of_its_oxygens_on_Si": 0.83, "share_of_its_oxygens_on_Hf": 0.17}, "C": {"effective_coordination_number": 2.07, "oxygen_bond_angstrom": 1.194, "share_of_its_oxygens_on_Si": 0.15, "share_of_its_oxygens_on_Hf": 0.15}}, "Si_O_Si_bridges": 45, "oxygens_on_one_Si": 6, "O_O_bonds": 0}, "structure_from_the_learned_potentials": {"cell_angstrom": [10.5, 10.5, 30.0], "elements": "Si O Si O O O O O O Si O O O O Si Si O Si O Si O O O O Si O Si Si O O Si O O Si Si Si O O O Si O Si O O O Si Si Si Si O O O O O O O O O O O Si Si O O Si O O Si O O O O Hf O O O O O O O O O O O Hf Hf Hf O Hf O O O O O Hf Hf O O Hf O Hf O O O Hf O O O O Hf Hf O O Hf O O O O Hf Hf O O Hf Hf O O Hf O O Hf O O O Hf Hf O O O Hf O Hf O Hf O O O O O O C Ag O C O C O O O O C C O O C Ag", "tags": "111010101100101011100001100001100000100110101101111001101110001000011100111121222112111212221112212122221211222122212111211211122111122112212222111111111111111111111", "positions_angstrom": [[6.882, 0.196, 11.419], [10.289, 1.042, 10.299], [3.924, 9.48, 11.724], [9.895, 1.526, 6.247], [5.597, 3.624, 12.755], [2.95, 8.216, 5.524], [0.93, 9.6, 11.776], [3.954, 6.67, 8.949], [8.296, 5.504, 17.086], [1.623, 3.054, 11.746], [7.539, 0.433, 5.478], [5.524, 9.154, 5.45], [9.29, 8.181, 12.109], [8.316, 4.594, 7.89], [8.213, 8.836, 13.091], [4.426, 3.384, 8.772], [3.053, 10.342, 12.749], [7.187, 4.662, 9.02], [2.07, 2.388, 10.355], [0.412, 2.685, 6.79], [1.203, 8.597, 7.436], [1.874, 0.763, 8.414], [1.94, 2.366, 6.373], [7.536, 6.099, 9.768], [1.314, 5.415, 11.237], [10.326, 4.081, 6.225], [7.068, 9.426, 5.92], [8.041, 10.284, 8.519], [0.317, 2.795, 8.418], [5.701, 8.087, 10.121], [1.449, 0.155, 12.931], [9.375, 7.399, 7.47], [2.1, 6.208, 7.019], [9.219, 7.242, 5.852], [4.06, 9.236, 6.179], [2.875, 1.327, 7.224], [1.341, 1.825, 12.759], [3.12, 4.274, 8.444], [8.546, 5.795, 5.527], [5.718, 7.556, 11.694], [1.541, 5.786, 9.67], [1.636, 7.568, 6.246], [6.815, 8.069, 12.759], [5.764, 4.244, 8.419], [7.204, 3.76, 10.361], [5.956, 3.112, 11.335], [8.265, 1.59, 6.355], [4.341, 8.241, 9.212], [0.208, 8.22, 11.382], [4.71, 2.929, 10.296], [7.525, 10.167, 10.023], [0.289, 7.352, 5.32], [3.415, 0.221, 6.18], [0.972, 6.845, 11.9], [3.39, 9.166, 10.193], [9.588, 9.929, 8.184], [0.289, 4.073, 11.429], [6.878, 1.772, 11.46], [8.661, 8.901, 14.623], [7.849, 1.303, 7.934], [10.303, 8.498, 8.233], [2.657, 5.803, 8.493], [2.488, 4.472, 11.973], [7.112, 9.356, 7.552], [8.732, 4.411, 6.346], [4.313, 8.902, 7.73], [8.168, 8.371, 5.318], [0.949, 1.657, 9.41], [7.019, 6.029, 18.822], [0.022, 8.107, 9.778], [4.19, 2.051, 7.87], [7.878, 3.098, 5.854], [2.54, 2.141, 20.494], [8.224, 10.054, 17.069], [0.826, 3.242, 20.775], [9.691, 0.852, 19.09], [0.798, 4.252, 24.681], [9.304, 5.883, 19.03], [4.3, 4.252, 24.681], [0.799, 9.501, 24.681], [9.551, 1.843, 22.672], [4.3, 3.06, 20.339], [0.496, 7.61, 16.133], [7.8, 9.5, 24.68], [7.843, 10.136, 18.955], [4.514, 9.782, 19.497], [5.993, 6.944, 20.508], [4.301, 9.5, 24.681], [2.616, 7.212, 20.452], [6.05, 9.818, 22.861], [6.048, 1.845, 22.672], [9.551, 9.817, 22.86], [4.423, 8.311, 20.809], [4.966, 3.434, 15.777], [0.834, 9.842, 19.464], [2.549, 8.35, 24.252], [4.296, 7.06, 24.619], [0.598, 10.154, 17.386], [9.551, 3.101, 24.254], [2.07, 6.143, 18.9], [4.3, 5.685, 23.151], [7.802, 4.251, 24.682], [7.802, 7.059, 24.622], [4.301, 1.811, 24.628], [9.649, 7.193, 20.629], [2.55, 4.57, 22.863], [0.901, 8.318, 20.816], [4.226, 0.58, 21.003], [9.551, 4.565, 22.859], [6.05, 3.1, 24.254], [9.551, 8.35, 24.252], [0.693, 5.839, 21.029], [0.8, 7.059, 24.625], [4.302, 0.438, 23.156], [2.544, 7.096, 22.667], [4.347, 5.876, 20.969], [0.801, 1.81, 24.627], [0.747, 10.259, 14.295], [9.892, 10.282, 15.835], [9.383, 2.238, 20.552], [2.552, 1.848, 22.673], [8.364, 5.712, 11.836], [0.53, 1.888, 17.769], [2.55, 3.102, 24.256], [9.304, 8.798, 19.5], [6.353, 8.698, 19.348], [0.752, 4.655, 19.254], [6.051, 4.568, 22.863], [6.051, 7.094, 22.669], [6.016, 2.11, 20.558], [1.883, 3.342, 18.308], [7.853, 0.658, 20.977], [2.696, 8.885, 19.126], [7.801, 0.435, 23.154], [0.8, 5.687, 23.151], [7.654, 3.219, 20.496], [6.014, 0.783, 19.012], [7.8, 1.809, 24.623], [0.802, 0.438, 23.155], [9.822, 3.261, 18.692], [7.802, 5.685, 23.152], [9.553, 7.093, 22.669], [6.05, 8.35, 24.251], [2.551, 9.822, 22.864], [4.64, 8.759, 16.012], [5.356, 10.245, 11.626], [3.513, 1.708, 15.237], [9.772, 5.345, 14.458], [6.144, 5.984, 11.524], [4.244, 2.58, 15.49], [8.278, 7.24, 15.88], [8.922, 3.33, 13.689], [8.148, 5.787, 18.288], [2.254, 6.178, 15.663], [7.44, 5.91, 11.114], [7.824, 6.396, 21.168], [4.274, 7.965, 12.299], [0.851, 0.612, 21.084], [2.17, 0.927, 18.951], [4.593, 9.259, 17.009], [9.336, 4.338, 14.073], [7.903, 10.347, 12.609], [10.12, 1.719, 16.054], [1.381, 6.891, 15.898], [9.046, 2.637, 10.923]]}, "structure_after_r2SCAN": {"cell_angstrom": [10.5, 10.5, 30.0], "elements": "Si O Si O O O O O O Si O O O O Si Si O Si O Si O O O O Si O Si Si O O Si O O Si Si Si O O O Si O Si O O O Si Si Si Si O O O O O O O O O O O Si Si O O Si O O Si O O O O Hf O O O O O O O O O O O Hf Hf Hf O Hf O O O O O Hf Hf O O Hf O Hf O O O Hf O O O O Hf Hf O O Hf O O O O Hf Hf O O Hf Hf O O Hf O O Hf O O O Hf Hf O O O Hf O Hf O Hf O O O O O O C Ag O C O C O O O O C C O O C Ag", "tags": "111010101100101011100001100001100000100110101101111001101110001000011100111121222112111212221112212122221211222122212111211211122111122112212222111111111111111111111", "positions_angstrom": [[6.896, 0.208, 11.414], [10.316, 1.071, 10.313], [3.936, 9.507, 11.716], [9.895, 1.526, 6.247], [5.695, 3.651, 12.751], [2.95, 8.216, 5.524], [0.98, 9.616, 11.698], [3.954, 6.67, 8.949], [8.476, 5.466, 17.001], [1.59, 3.078, 11.731], [7.539, 0.433, 5.478], [5.524, 9.154, 5.45], [9.291, 8.276, 12.051], [8.316, 4.594, 7.89], [8.223, 8.875, 13.069], [4.426, 3.384, 8.772], [3.065, 10.387, 12.726], [7.175, 4.714, 8.996], [2.087, 2.413, 10.348], [0.412, 2.685, 6.79], [1.203, 8.597, 7.436], [1.874, 0.763, 8.414], [1.94, 2.366, 6.373], [7.51, 6.154, 9.72], [1.266, 5.425, 11.221], [10.326, 4.081, 6.225], [7.068, 9.426, 5.92], [8.041, 10.284, 8.519], [0.317, 2.795, 8.418], [5.7, 8.102, 10.112], [1.454, 0.172, 12.878], [9.375, 7.399, 7.47], [2.1, 6.208, 7.019], [9.219, 7.242, 5.852], [4.06, 9.236, 6.179], [2.875, 1.327, 7.224], [1.326, 1.839, 12.728], [3.12, 4.274, 8.444], [8.546, 5.795, 5.527], [5.726, 7.581, 11.687], [1.537, 5.793, 9.663], [1.636, 7.568, 6.246], [6.833, 8.11, 12.724], [5.764, 4.244, 8.419], [7.238, 3.826, 10.359], [5.998, 3.133, 11.315], [8.265, 1.59, 6.355], [4.338, 8.242, 9.208], [0.218, 8.241, 11.356], [4.728, 2.974, 10.307], [7.556, 10.154, 10.034], [0.289, 7.352, 5.32], [3.415, 0.221, 6.18], [0.934, 6.851, 11.896], [3.399, 9.175, 10.19], [9.588, 9.929, 8.184], [0.243, 4.067, 11.356], [6.909, 1.789, 11.363], [8.707, 8.846, 14.588], [7.849, 1.303, 7.934], [10.303, 8.498, 8.233], [2.657, 5.803, 8.493], [2.426, 4.494, 11.98], [7.112, 9.356, 7.552], [8.732, 4.411, 6.346], [4.313, 8.902, 7.73], [8.168, 8.371, 5.318], [0.985, 1.672, 9.406], [7.214, 6.192, 18.677], [0.031, 8.09, 9.762], [4.19, 2.051, 7.87], [7.878, 3.098, 5.854], [2.707, 2.2, 20.48], [8.265, 10.096, 16.988], [1.139, 3.443, 20.449], [9.779, 1.005, 18.967], [0.963, 4.383, 24.591], [9.498, 6.09, 18.868], [4.465, 4.383, 24.591], [0.964, 9.632, 24.592], [9.716, 1.974, 22.582], [4.437, 3.161, 20.194], [0.664, 7.344, 16.059], [7.964, 9.631, 24.591], [7.993, 10.26, 18.897], [4.731, 9.88, 19.423], [6.17, 7.045, 20.426], [4.466, 9.632, 24.591], [2.753, 7.395, 20.374], [6.215, 9.949, 22.772], [6.213, 1.976, 22.582], [9.716, 9.948, 22.771], [4.575, 8.405, 20.724], [4.446, 3.946, 16.348], [0.951, 10.038, 19.312], [2.714, 8.481, 24.162], [4.461, 7.191, 24.529], [0.669, 10.236, 17.242], [9.716, 3.232, 24.164], [2.268, 6.336, 18.784], [4.465, 5.816, 23.061], [7.967, 4.382, 24.592], [7.967, 7.19, 24.532], [4.466, 1.942, 24.538], [9.82, 7.344, 20.556], [2.714, 4.701, 22.773], [1.059, 8.505, 20.681], [4.379, 0.697, 20.904], [9.716, 4.696, 22.769], [6.215, 3.231, 24.165], [9.716, 8.481, 24.163], [0.852, 6.013, 20.904], [0.965, 7.19, 24.536], [4.466, 0.57, 23.066], [2.709, 7.227, 22.578], [4.51, 5.992, 20.866], [0.966, 1.941, 24.537], [0.728, 10.246, 14.212], [9.893, 10.324, 15.777], [9.538, 2.363, 20.466], [2.717, 1.979, 22.584], [8.418, 5.827, 11.763], [0.533, 2.128, 17.547], [2.715, 3.233, 24.166], [9.465, 8.958, 19.428], [6.553, 8.805, 19.325], [0.886, 4.886, 18.994], [6.216, 4.699, 22.774], [6.216, 7.225, 22.58], [6.173, 2.238, 20.474], [1.574, 3.828, 17.48], [8.011, 0.809, 20.884], [2.864, 9.171, 19.054], [7.966, 0.566, 23.064], [0.964, 5.818, 23.062], [7.803, 3.343, 20.417], [6.177, 0.899, 18.938], [7.965, 1.94, 24.534], [0.966, 0.569, 23.065], [9.881, 3.422, 18.676], [7.967, 5.816, 23.062], [9.718, 7.224, 22.58], [6.215, 8.482, 24.162], [2.716, 9.953, 22.774], [4.713, 9.419, 15.79], [5.362, 10.284, 11.611], [3.124, 2.21, 15.558], [9.815, 4.754, 14.451], [6.177, 6.015, 11.524], [3.776, 3.093, 15.952], [8.439, 7.091, 15.697], [8.754, 2.987, 13.38], [8.337, 5.901, 18.174], [2.526, 6.231, 15.216], [7.462, 5.985, 11.074], [8.001, 6.484, 21.055], [4.287, 7.995, 12.298], [1.0, 0.787, 20.97], [2.122, 1.325, 18.755], [4.754, 9.631, 16.896], [9.28, 3.865, 13.927], [7.883, 10.399, 12.645], [9.996, 1.762, 15.912], [1.602, 6.781, 15.642], [9.018, 2.646, 10.596]]}, "run_times": ["melt and quench of 2 cells with the learned potential PET-MAD, 64 runs (165 atoms): 2,186 to 5,695 s each on 4 vCPUs (AMD EPYC, Intel Xeon).", "r²SCAN relaxation, 126 runs (165 atoms): 220 to 1,682 s each on 16 vCPUs (AMD EPYC, Intel Xeon).", "HSE06 single point, 4 runs (165 atoms): 579 to 944 s each on 16 vCPUs (AMD EPYC, Intel Xeon)."]}